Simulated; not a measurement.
{"formula": "PbVO3Cl", "space_group": "Pnma", "property": "phonon spectrum", "method": {"name": "harmonic phonons by finite displacements in r²SCAN+rVV10", "program": "The DFT code for the forces and phonopy 4.13 for the interpolation, with our own scripts for the force constants and sums", "known_error": "In our tests of r²SCAN on insulators without moments, the highest optical frequency at Γ, without any longitudinal shift, was typically 1.3% from the measured one (91 crystals) and the entropy at 298 K 1.2% (62), with nine in ten within about 6 and 4%, but one soft polar mode was 30% too low."}, "notes": ["The force constants are from frozen waves at 8 distinct wavevectors, on a superlattice that is at least 10 Å across.", "The LO–TO splitting is from Born charges and ε∞ found by perturbation theory with r²SCAN.", "The optical frequencies at Γ are without the shift of the longitudinal modes.", "The sums over the modes are given whether or not the crystal survives to each temperature, and leave out anharmonicity and thermal expansion.", "An instability between the calculated wavevectors could be missed, as could a weak one to a uniform strain.", "The Debye temperature is that of a Debye spectrum with the same mean frequency, and can lie far from the usual one, which rests on the sound waves.", "The dispersion's lines are in the reciprocal axes of the conventional cell, and run from Γ up to the wave that doubles the primitive cell. A point with * is interpolated, which is least sure for the lowest branches, and can make a real mode imaginary. At ζ = 0 the longitudinal modes have their shift for that direction.", "Wavevectors q are in the reciprocal axes of the conventional cell.", "The vibrations are calculated without spin–orbit coupling, which can shift them with such heavy atoms.", "The remaining notes are on the crystal's structure and ground state.", "In our tests on thirteen oxides of pentavalent V, the gap in r²SCAN was from 13% narrower than the measured one to 30% wider, and more often wider."], "caution": "Some of these results are doubtful; see the notes after them.", "values": {"has_imaginary_modes": false, "highest_frequency_cm-1": 1012, "optical_frequencies_at_gamma_cm-1": [19, 39, 40, 41, 52, 55, 64, 66, 67, 80, 82, 87, 99, 112, 113, 125, 126, 133, 139, 148, 148, 149, 150, 156, 159, 170, 183, 184, 185, 186, 187, 188, 190, 195, 196, 254, 258, 269, 270, 272, 279, 312, 313, 344, 358, 358, 361, 398, 405, 405, 412, 483, 483, 500, 506, 541, 543, 598, 618, 677, 683, 700, 703, 753, 765, 967, 983, 988, 994], "highest_longitudinal_frequency_at_gamma_cm-1": 1012, "frequencies_at_zone_boundary_cm-1": {"q = (1/2, 0, 0)": [13, 13, 26, 26, 40, 40, 48, 48, 63, 63, 72, 72, 76, 76, 88, 88, 121, 121, 132, 132, 137, 137, 150, 150, 151, 151, 164, 164, 170, 170, 186, 186, 188, 188, 191, 191, 203, 203, 256, 256, 269, 269, 275, 275, 312, 312, 350, 350, 360, 360, 405, 405, 407, 407, 483, 483, 503, 503, 542, 542, 620, 620, 680, 680, 701, 701, 767, 767, 985, 985, 992, 992], "q = (1/2, 0, 1/2)": [33, 33, 40, 40, 45, 45, 48, 48, 74, 74, 84, 84, 86, 86, 87, 87, 114, 114, 133, 133, 143, 143, 144, 144, 151, 151, 159, 159, 165, 165, 169, 169, 191, 191, 198, 198, 213, 213, 252, 252, 268, 268, 275, 275, 313, 313, 348, 348, 360, 360, 401, 401, 405, 405, 483, 483, 503, 503, 543, 543, 627, 627, 680, 680, 710, 710, 753, 753, 980, 980, 1004, 1004], "q = (0, 0, 1/2)": [34, 34, 40, 40, 40, 40, 46, 46, 77, 77, 82, 82, 83, 83, 88, 88, 122, 122, 130, 130, 142, 142, 145, 145, 157, 157, 160, 160, 167, 167, 167, 167, 187, 187, 196, 196, 213, 213, 252, 252, 268, 268, 275, 275, 313, 313, 348, 348, 360, 360, 401, 401, 405, 405, 483, 483, 503, 503, 543, 543, 631, 631, 680, 680, 710, 710, 752, 752, 977, 977, 1006, 1006], "q = (0, 1/2, 1/2)": [36, 36, 45, 45, 50, 50, 57, 57, 70, 70, 84, 84, 99, 99, 102, 102, 121, 121, 125, 125, 138, 138, 146, 146, 164, 164, 167, 167, 201, 201, 201, 201, 212, 212, 225, 225, 257, 257, 257, 257, 298, 298, 300, 300, 311, 311, 314, 314, 407, 407, 410, 410, 486, 486, 487, 487, 524, 524, 539, 539, 679, 679, 689, 689, 694, 694, 695, 695, 977, 977, 985, 985], "q = (1/2, 1/2, 1/2)": [41, 41, 41, 41, 53, 53, 53, 53, 79, 79, 79, 79, 103, 103, 103, 103, 119, 119, 119, 119, 143, 143, 143, 143, 167, 167, 167, 167, 200, 200, 200, 200, 220, 220, 220, 220, 257, 257, 257, 257, 300, 300, 300, 300, 312, 312, 312, 312, 409, 409, 409, 409, 487, 487, 487, 487, 531, 531, 531, 531, 684, 684, 684, 684, 694, 694, 694, 694, 981, 981, 981, 981], "q = (0, 1/2, 0)": [42, 42, 43, 43, 47, 47, 51, 51, 75, 75, 85, 85, 97, 97, 102, 102, 127, 127, 127, 127, 138, 138, 139, 139, 166, 166, 167, 167, 198, 198, 200, 200, 209, 209, 216, 216, 253, 253, 258, 258, 300, 300, 302, 302, 315, 315, 320, 320, 406, 406, 411, 411, 487, 487, 487, 487, 525, 525, 531, 531, 681, 681, 683, 683, 701, 701, 725, 725, 973, 973, 978, 978], "q = (1/2, 1/2, 0)": [44, 44, 44, 44, 49, 49, 49, 49, 79, 79, 79, 79, 103, 103, 103, 103, 126, 126, 126, 126, 137, 137, 137, 137, 167, 167, 167, 167, 198, 198, 198, 198, 214, 214, 214, 214, 256, 256, 256, 256, 301, 301, 301, 301, 318, 318, 318, 318, 408, 408, 408, 408, 487, 487, 487, 487, 528, 528, 528, 528, 682, 682, 682, 682, 711, 711, 711, 711, 976, 976, 976, 976]}, "dispersion_cm-1": {"(ζ, 0, 0)": {"ζ = 0": [0, 0, 0, 19, 39, 40, 42, 52, 55, 64, 66, 67, 80, 82, 99, 99, 113, 125, 126, 132, 133, 148, 148, 149, 150, 151, 156, 159, 170, 183, 185, 186, 187, 187, 190, 195, 196, 205, 254, 258, 269, 270, 272, 279, 312, 313, 344, 358, 358, 361, 398, 405, 405, 415, 483, 483, 500, 506, 541, 543, 618, 622, 677, 683, 700, 703, 765, 769, 983, 988, 991, 994], "ζ = 1/4*": [7, 14, 17, 28, 36, 40, 40, 54, 57, 66, 67, 69, 79, 79, 93, 94, 115, 126, 128, 132, 134, 143, 149, 150, 150, 151, 159, 162, 169, 179, 186, 186, 187, 189, 189, 193, 199, 205, 255, 258, 269, 269, 273, 278, 312, 313, 346, 356, 359, 361, 401, 405, 405, 413, 483, 483, 501, 505, 541, 543, 618, 621, 678, 682, 700, 702, 766, 768, 983, 987, 991, 993], "ζ = 1/2": [13, 13, 26, 26, 40, 40, 48, 48, 63, 63, 72, 72, 76, 76, 88, 88, 121, 121, 132, 132, 137, 137, 150, 150, 151, 151, 164, 164, 170, 170, 186, 186, 188, 188, 191, 191, 203, 203, 256, 256, 269, 269, 275, 275, 312, 312, 350, 350, 360, 360, 405, 405, 407, 407, 483, 483, 503, 503, 542, 542, 620, 620, 680, 680, 701, 701, 767, 767, 985, 985, 992, 992]}, "(0, ζ, 0)": {"ζ = 0": [0, 0, 0, 19, 39, 40, 41, 52, 55, 66, 67, 80, 82, 83, 87, 99, 112, 113, 125, 126, 133, 139, 148, 148, 149, 154, 156, 159, 170, 183, 184, 185, 186, 187, 187, 194, 195, 196, 254, 258, 269, 270, 272, 279, 312, 344, 358, 358, 361, 398, 405, 405, 412, 435, 483, 483, 500, 541, 543, 598, 618, 666, 677, 683, 700, 703, 753, 765, 967, 983, 988, 994], "ζ = 1/4*": [25, 28, 42, 43, 44, 46, 49, 59, 59, 70, 71, 87, 89, 89, 105, 110, 110, 116, 126, 134, 138, 139, 146, 152, 165, 169, 169, 173, 175, 182, 189, 196, 197, 201, 205, 205, 209, 211, 253, 256, 258, 264, 284, 288, 331, 342, 369, 377, 380, 381, 414, 415, 440, 465, 480, 480, 514, 521, 577, 579, 594, 678, 680, 682, 693, 698, 749, 757, 968, 978, 983, 988], "ζ = 1/2": [42, 42, 43, 43, 47, 47, 51, 51, 75, 75, 85, 85, 97, 97, 102, 102, 127, 127, 127, 127, 138, 138, 139, 139, 166, 166, 167, 167, 198, 198, 200, 200, 209, 209, 216, 216, 253, 253, 258, 258, 300, 300, 302, 302, 315, 315, 320, 320, 406, 406, 411, 411, 487, 487, 487, 487, 525, 525, 531, 531, 681, 681, 683, 683, 701, 701, 725, 725, 973, 973, 978, 978]}, "(0, 0, ζ)": {"ζ = 0": [0, 0, 0, 19, 39, 40, 41, 52, 57, 64, 66, 67, 82, 87, 99, 102, 112, 125, 126, 133, 139, 148, 148, 149, 150, 156, 159, 170, 170, 183, 184, 185, 186, 187, 187, 190, 195, 196, 254, 258, 269, 270, 273, 279, 312, 313, 344, 358, 358, 361, 398, 405, 405, 412, 483, 483, 500, 506, 541, 543, 598, 664, 677, 683, 700, 703, 753, 767, 967, 988, 994, 1012], "ζ = 1/4*": [21, 25, 28, 39, 39, 40, 43, 49, 65, 70, 70, 73, 85, 86, 94, 94, 117, 124, 124, 137, 141, 142, 148, 148, 153, 159, 160, 162, 166, 169, 173, 178, 185, 188, 195, 197, 204, 206, 253, 256, 266, 269, 275, 278, 312, 313, 345, 354, 359, 361, 398, 405, 405, 408, 483, 483, 501, 505, 542, 543, 609, 653, 678, 682, 705, 706, 751, 761, 969, 985, 999, 1010], "ζ = 1/2": [34, 34, 40, 40, 40, 40, 46, 46, 77, 77, 82, 82, 83, 83, 88, 88, 122, 122, 130, 130, 142, 142, 145, 145, 157, 157, 160, 160, 167, 167, 167, 167, 187, 187, 196, 196, 213, 213, 252, 252, 268, 268, 275, 275, 313, 313, 348, 348, 360, 360, 401, 401, 405, 405, 483, 483, 503, 503, 543, 543, 631, 631, 680, 680, 710, 710, 752, 752, 977, 977, 1006, 1006]}}, "density_of_states": {"bin_width_cm-1": 100, "percent_of_modes": [20, 27, 14, 9, 8, 6, 7, 4, 0, 5, 0]}, "mean_frequency_cm-1": 316, "mean_frequency_by_element_cm-1": {"Pb": 62, "V": 368, "O": 434, "Cl": 167}, "debye_temperature_of_the_mean_frequency_K": 607, "widest_gap_cm-1": 198, "branch_groups": [{"branches": 68, "range_cm-1": [0, 769], "kinetic_energy_percent": {"O": 49, "Cl": 18, "Pb": 18, "V": 16}}, {"branches": 4, "range_cm-1": [967, 1012], "kinetic_energy_percent": {"O": 73, "V": 26}}], "zero_point_energy_meV_per_atom": 58.8, "vibrational_free_energy_meV_per_atom": {"50 K": 58, "100 K": 55, "200 K": 39, "298 K": 16, "600 K": -94, "1000 K": -295}, "vibrational_entropy_J_per_K_mol_atoms": {"50 K": 3.9, "100 K": 9.6, "200 K": 19.4, "298 K": 26.7, "600 K": 41.9, "1000 K": 54.1}, "isochoric_heat_capacity_J_per_K_mol_atoms": {"50 K": 5.8, "100 K": 11.1, "200 K": 16.9, "298 K": 19.8, "600 K": 23.2, "1000 K": 24.3}, "isochoric_specific_heat_at_298_K_J_per_g_K": 0.349, "mean_on_site_force_constant_N_per_m": {"Pb": 64, "V": 620, "O": 237, "Cl": 63}, "rms_displacement_along_one_axis_at_298_K_Å": {"Pb": 0.125, "V": 0.087, "O": 0.109, "Cl": 0.113}, "rms_displacement_along_one_axis_at_0_K_Å": {"Pb": 0.04, "V": 0.041, "O": 0.062, "Cl": 0.057}, "rms_displacement_by_axis_at_298_K_Å": {"Pb": {"a": 0.112, "b": 0.135, "c": 0.128}, "V": {"a": 0.097, "b": 0.074, "c": 0.09}, "O": {"a": 0.116, "b": 0.103, "c": 0.108}, "Cl": {"a": 0.108, "b": 0.101, "c": 0.127}}}, "structure": {"cell": {"a": 10.026, "b": 5.247, "c": 7.093}, "sites": [["Pb", "4c", 0.1743, 0.25, 0.1051], ["V", "4c", 0.0287, 0.25, 0.5684], ["O", "4c", 0.1404, 0.25, 0.7313], ["O", "8d", 0.0894, 0.0061, 0.3875], ["Cl", "4c", 0.3951, 0.25, 0.4461]], "relaxed_in": "r²SCAN+rVV10", "starting_structure": "a measured one from the Crystallography Open Database"}, "ground_state": {"method": "r²SCAN+rVV10", "program": "dft", "energy_above_hull_meV_per_atom": 0, "magnetic_order": "none"}, "notes_on_the_results": {"notes": ["The zone's boundary is listed only where a wave doubles the cell. The softest mode there has 67% of its kinetic energy on Pb, 12% on V and 12% on O, and moves the atoms mostly along b.", "The displacements are rough, since they rest on long waves that slide layers, chains or molecules past one another."]}, "run_times": {"this_property": ["r²SCAN+rVV10 single point, 94 runs: from 15 s (24 atoms, 96 k-points) to 72 s (48 atoms, 48 k-points) on 16 vCPUs (AMD EPYC), summing to 71 min.", "r²SCAN DFPT permittivity and Born charges with their ground state (24 atoms, 54 k-points, further k-points of its own for the field's response): 14 s on 16 vCPUs (AMD EPYC).", "phonopy, phonon spectrum and thermal properties from given force constants (24 atoms): 3 s on 4 vCPUs (AMD EPYC).", "phonopy, phonon density of states from given force constants (24 atoms): 2 s on 4 vCPUs (AMD EPYC).", "phonopy, phonon dispersion from given force constants (24 atoms): 1 s on 4 vCPUs (AMD EPYC).", "Together these used 19 vCPU-hours."]}}